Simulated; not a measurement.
{"material": "amorphous Sn₆₇Ga₂₈Si₅ oxide", "family": "amorphous oxide semiconductors", "design": {"base": "Sn", "second": "Ga", "second_percent": 28, "third": "Si", "third_percent": 5, "fourth": null, "fourth_percent": 0}, "nominal_atomic_percent": {"Ga": 9.79, "O": 65.03, "Si": 1.75, "Sn": 23.43}, "method": "One cell of this glass, which learned potentials quenched from the melt and DFT then relaxed. One cell's values scatter about the glass's. Springs kept the hot anions from pairing. So fast a quench leaves more disorder than a real glass has, and the composition may really crystallise or unmix. VASP then calculated the cells in r²SCAN+rVV10 at one k-point, without spin. A cell counts as relaxed if no force is over 0.15 eV/Å. A learned potential proposes how the ions follow a strain or a field, and directions in which it slides are pinned. That can leave one cell's modulus a fifth too high. The moduli are Voigt's averages, an upper bound. Neighbours are counted within 1.32 times the cation's usual distance to its three nearest anions, and their means are over the cations. The mean bond length averages each kind of bond's median. The formation energy is from the elements' crystals and molecules, whose runs had their own cutoff and k-meshes, with no correction. The electrons' responses are plain r²SCAN's. ε∞ is from our DFT code, by perturbation theory on a 3×3×3 mesh, with the cells as VASP had relaxed them. The ions' part of κ is VASP's, with Born charges from a finite field at one k-point. The spectrum is VASP's, of independent electrons on a 3×3×3 mesh, with the empty bands raised by HSE06's shift. Tauc's line is fitted where α is 30,000 to 200,000 per cm, and no gap is given where it ends well below the cells' lowest transitions. The index is at 633 nm, from our DFT code's ε∞, with that spectrum's dispersion.", "check_against_measurements": {"summary": "Against measurements on dense films and bulk glasses of oxides and oxynitrides, this method's mean error, and its root-mean-square error in a change, were: density 1% low and 5% (45 cases); Young's modulus 18% low and 21% (29 cases); index 1% high and 3% (34 cases); dielectric constant κ 3% low and 37% (76 cases); Tauc gap 13% low and 23% (31 cases, and 1 with no value). Over amorphous materials of all sorts, they were 1% high and 2% for 50 bond lengths, and 1% high and 13% for 53 coordination numbers. No formation energy or thermal conductivity was compared. Those cases had ε∞ from VASP's finite field at one k-point, so the index and κ with our DFT code's ε∞ haven't been compared with measurements.", "properties": {"density": {"bar": "met", "least_change_taken_as_resolved": "12%"}, "Young's modulus": {"bar": "missed, with an error in a change of 21% (23% among films), against a bar of 11% and 64% for predicting no change", "least_change_taken_as_resolved": "26%"}, "refractive index": {"bar": "missed, with an error in a change of 4.1% among films, against a bar of 3.5% and 19% for predicting no change", "least_change_taken_as_resolved": "7%"}, "dielectric constant κ": {"bar": "missed, with an error in a change of 37% (45% among films), against a bar of 15% and 90% for predicting no change", "least_change_taken_as_resolved": "57%"}, "mean bond length": {"bar": "missed, with an error in a change of 2.7% among films, against a bar of 2% and 22% for predicting no change", "least_change_taken_as_resolved": "4%"}, "mean coordination number": {"bar": "missed, with an error in a change of 13% (15% among films), against a bar of 10% and 69% for predicting no change", "least_change_taken_as_resolved": "17%"}}}, "atoms_in_the_cell": {"Ga": 10, "O": 67, "Si": 2, "Sn": 24}, "density_g_per_cm3": 5.999, "youngs_modulus_gpa": 115.776, "mean_coordination": 5.5, "mean_bond_length_angstrom": 2.01, "formation_energy_ev_per_atom": -1.849, "static_dielectric_constant": 15.984, "refractive_index": 2.043, "bulk_modulus_gpa": 118.211, "shear_modulus_gpa": 43.304, "electronic_dielectric_constant": 3.997, "hse06_gap_between_levels_at_gamma_ev": 2.519, "failures": [], "structure_from_the_learned_potential": {"cubic_cell_side_angstrom": 10.917, "positions_angstrom": {"Ga": [[9.258, 7.583, 8.189], [8.17, 4.004, 9.718], [9.368, 10.679, 6.68], [3.758, 9.812, 7.833], [5.264, 3.829, 10.551], [3.226, 0.574, 10.391], [2.993, 4.914, 5.469], [4.21, 8.533, 0.757], [9.628, 7.955, 1.071], [2.157, 10.392, 4.675]], "O": [[1.946, 9.267, 3.22], [8.723, 6.483, 1.564], [5.105, 6.138, 7.056], [10.636, 4.026, 6.278], [2.059, 3.541, 4.596], [0.249, 7.426, 4.641], [1.769, 1.569, 6.494], [9.942, 4.013, 10.289], [4.994, 4.849, 1.265], [1.275, 3.571, 0.609], [4.617, 0.056, 6.584], [4.048, 3.624, 6.402], [2.368, 5.794, 7.087], [2.185, 9.465, 6.221], [0.178, 5.478, 2.12], [6.825, 5.027, 5.6], [7.95, 3.899, 1.815], [5.71, 1.925, 4.065], [7.899, 4.317, 7.892], [10.398, 7.026, 10.317], [0.235, 7.731, 7.86], [2.002, 6.152, 9.979], [9.102, 6.718, 6.593], [9.005, 9.436, 8.017], [10.915, 2.973, 3.161], [2.518, 8.88, 10.915], [8.567, 3.368, 4.518], [5.825, 10.111, 3.495], [6.323, 2.368, 6.554], [4.432, 5.228, 4.129], [5.926, 6.519, 2.819], [10.639, 10.868, 1.816], [0.514, 8.031, 1.575], [1.156, 2.39, 8.901], [0.799, 0.675, 4.244], [5.513, 8.905, 7.658], [9.565, 1.28, 5.551], [2.663, 5.268, 2.35], [4.755, 7.379, 10.039], [3.553, 2.382, 2.142], [4.656, 10.419, 9.665], [6.292, 0.684, 1.297], [8.914, 8.874, 2.992], [8.218, 0.591, 3.229], [3.476, 0.683, 4.31], [3.657, 7.334, 2.105], [7.478, 10.848, 5.978], [6.074, 8.818, 0.731], [7.861, 7.417, 9.335], [9.013, 5.815, 4.217], [7.217, 8.025, 5.151], [9.356, 1.348, 10.391], [7.29, 10.518, 9.464], [4.604, 4.471, 8.959], [2.821, 8.152, 8.238], [9.949, 9.569, 5.32], [8.634, 9.42, 0.524], [4.592, 8.228, 5.155], [10.703, 0.384, 7.933], [3.656, 10.5, 1.339], [0.201, 9.648, 10.27], [2.454, 0.135, 8.613], [4.407, 2.057, 10.436], [6.848, 5.116, 10.416], [6.795, 2.728, 9.897], [2.501, 6.625, 4.745], [1.628, 0.883, 0.325]], "Si": [[4.295, 5.793, 2.51], [1.264, 1.088, 7.952]], "Sn": [[1.598, 7.138, 3.032], [5.882, 4.245, 7.264], [1.559, 7.553, 6.306], [6.077, 0.922, 10.238], [6.321, 8.617, 9.487], [7.284, 9.929, 2.072], [9.348, 10.398, 9.774], [4.432, 1.829, 5.698], [9.483, 4.42, 2.895], [9.996, 10.732, 3.645], [0.384, 2.463, 5.253], [0.412, 5.361, 0.092], [3.732, 6.297, 8.595], [7.0, 5.605, 1.401], [4.671, 0.795, 2.648], [5.935, 9.595, 5.66], [0.187, 2.184, 10.58], [1.959, 3.4, 2.553], [5.722, 6.606, 5.02], [8.817, 4.776, 6.045], [1.22, 8.053, 9.599], [9.174, 7.748, 4.749], [1.407, 9.985, 1.333], [7.559, 1.693, 4.889]]}}, "structure_relaxed_by_dft": {"cubic_cell_side_angstrom": 10.897, "positions_angstrom": {"Ga": [[9.261, 7.537, 8.216], [8.157, 3.992, 9.705], [9.35, 10.652, 6.682], [3.773, 9.803, 7.847], [5.237, 3.814, 10.537], [3.226, 0.553, 10.411], [2.977, 4.901, 5.462], [4.207, 8.508, 0.76], [9.598, 7.95, 1.06], [2.152, 10.371, 4.658]], "O": [[1.911, 9.242, 3.203], [8.695, 6.47, 1.535], [5.099, 6.131, 7.051], [10.623, 4.037, 6.236], [2.068, 3.51, 4.583], [0.246, 7.398, 4.621], [1.764, 1.556, 6.486], [9.93, 4.024, 10.273], [4.968, 4.838, 1.264], [1.292, 3.588, 0.601], [4.609, 0.063, 6.579], [4.041, 3.615, 6.4], [2.359, 5.779, 7.079], [2.156, 9.461, 6.214], [0.157, 5.492, 2.111], [6.801, 5.004, 5.587], [7.924, 3.9, 1.769], [5.703, 1.935, 4.064], [7.898, 4.306, 7.872], [10.363, 7.019, 10.251], [0.256, 7.725, 7.831], [2.006, 6.156, 9.973], [9.099, 6.697, 6.591], [8.997, 9.394, 8.017], [10.892, 2.971, 3.138], [2.522, 8.892, 10.878], [8.539, 3.363, 4.491], [5.827, 10.099, 3.499], [6.313, 2.35, 6.56], [4.42, 5.2, 4.123], [5.903, 6.511, 2.819], [10.599, 10.832, 1.81], [0.518, 8.001, 1.531], [1.16, 2.4, 8.892], [0.801, 0.69, 4.214], [5.526, 8.885, 7.642], [9.552, 1.291, 5.563], [2.644, 5.249, 2.352], [4.752, 7.359, 10.03], [3.574, 2.387, 2.124], [4.662, 10.379, 9.652], [6.293, 0.683, 1.285], [8.894, 8.839, 2.981], [8.207, 0.597, 3.228], [3.474, 0.684, 4.294], [3.631, 7.317, 2.103], [7.475, 10.819, 5.971], [6.08, 8.783, 0.748], [7.835, 7.378, 9.34], [8.983, 5.805, 4.194], [7.203, 8.001, 5.154], [9.338, 1.364, 10.389], [7.287, 10.507, 9.431], [4.577, 4.452, 8.94], [2.838, 8.144, 8.221], [9.939, 9.547, 5.314], [8.614, 9.421, 0.514], [4.567, 8.217, 5.145], [10.674, 0.392, 7.945], [3.662, 10.482, 1.342], [0.204, 9.638, 10.253], [2.449, 0.132, 8.623], [4.396, 2.044, 10.418], [6.814, 5.102, 10.382], [6.778, 2.717, 9.837], [2.506, 6.615, 4.73], [1.615, 0.895, 0.359]], "Si": [[4.275, 5.776, 2.51], [1.267, 1.087, 7.952]], "Sn": [[1.584, 7.113, 3.017], [5.877, 4.234, 7.264], [1.57, 7.546, 6.285], [6.073, 0.921, 10.207], [6.318, 8.599, 9.477], [7.276, 9.914, 2.074], [9.338, 10.398, 9.752], [4.414, 1.828, 5.687], [9.45, 4.405, 2.871], [9.979, 10.71, 3.644], [0.387, 2.458, 5.243], [0.412, 5.373, 0.09], [3.725, 6.283, 8.583], [6.966, 5.616, 1.379], [4.679, 0.798, 2.644], [5.926, 9.567, 5.659], [0.19, 2.199, 10.569], [1.964, 3.376, 2.541], [5.698, 6.59, 5.012], [8.795, 4.771, 6.024], [1.229, 8.054, 9.568], [9.157, 7.73, 4.748], [1.387, 9.959, 1.32], [7.547, 1.69, 4.896]]}}, "run_times": ["r²SCAN response to a field in our DFT code, 4 runs (100 to 103 atoms): 27 to 34 s each on one H100."]}